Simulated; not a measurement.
{"formula": "Sr3In4", "space_group": "Immm", "property": "electric field gradients and quadrupole couplings", "method": {"name": "r²SCAN", "program": "dft", "known_error": "In our tests on 74 crystals, 83 quadrupole couplings of various elements lay typically 10% from the measured ones, and within 25% four times in five, though small ones can be far off."}, "notes": ["The gradients are for atoms at rest. Vzz is the tensor's principal value of largest size. A coupling is the size of eQVzz/h, for the isotope's tabulated quadrupole moment Q (Stone, IAEA, INDC(NDS)-0833, 2021). A site's number counts its element's sites in the structure's order.", "Spin–orbit coupling is left out, which can move the gradients at and beside In. In our tests it moved some heavy elements' by next to nothing, and Bi's in Bi₂Se₃ by over half."], "caution": "Some of these results are doubtful; see the notes after them.", "values": {"sites": {"Sr1": {"Vzz_1e21_V_per_m2": 1.5, "asymmetry": 0.73, "isotope": "87Sr", "quadrupole_coupling_size_MHz": 11.1, "highest_NQR_line_MHz": 1.76}, "Sr2": {"Vzz_1e21_V_per_m2": 1.94, "asymmetry": 0.23, "isotope": "87Sr", "quadrupole_coupling_size_MHz": 14.3, "highest_NQR_line_MHz": 2.38}, "In1": {"Vzz_1e21_V_per_m2": 11.8, "asymmetry": 0.11, "Vzz_axis": "along a", "isotope": "115In", "quadrupole_coupling_size_MHz": 220, "highest_NQR_line_MHz": 36.6}, "In2": {"Vzz_1e21_V_per_m2": 10.9, "asymmetry": 0.18, "Vzz_axis": "along a", "isotope": "115In", "quadrupole_coupling_size_MHz": 204, "highest_NQR_line_MHz": 33.9}}}, "structure": {"cell": {"a": 4.398, "b": 4.931, "c": 21.609}, "sites": [["Sr", "2a", 0, 0, 0], ["Sr", "4j", 0.5, 0, 0.3107], ["In", "4i", 0, 0, 0.4339], ["In", "4j", 0.5, 0, 0.142]], "relaxed_in": "r²SCAN", "starting_structure": "a guess, made by putting other elements into a known structure and scaling its cell"}, "ground_state": {"method": "r²SCAN", "program": "dft", "energy_above_hull_meV_per_atom": 33, "magnetic_order": "none"}, "notes_on_the_results": {"notes": ["By Löwdin's projections, In1's p orbital along the axis of Vzz holds 0.70 electrons, and the two across it 0.75 each on average; In2's p orbital along the axis of Vzz holds 0.71 electrons, and the two across it 0.81 each on average. These counts move charge from anions to cations, so they compare only between sites with like neighbours, and to about 0.03 electron. In our tests an imbalance of under 0.2 electron followed the gradient poorly.", "At Sr1 and Sr2, a coarser mesh of k-points may change the gradient by up to a quarter, or by 0.04 × 10²¹ V/m² where it is small."]}, "run_times": {"this_property": ["r²SCAN single point with electric field gradients, 2 runs (7 atoms): 10 s (945 k-points) and 18 s (1,920 k-points) on 16 vCPUs (AMD EPYC).", "r²SCAN single point (7 atoms, 400 k-points): 19 s on 4 vCPUs (AMD EPYC).", "Together these used 8.7 vCPU-minutes."]}}